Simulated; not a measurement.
{"formula": "MgZnZrO4", "space_group": "Imma", "property": "relaxed structure and formation energy", "method": {"name": "r²SCAN", "program": "dft", "known_error": "On oxides and halides in our tests, it missed measured formation enthalpies by 0.07 eV per atom and volumes by 1% on average. Its competing phases and elements may have used any of our builds. Put on one zero, their energies agreed within 0.13 meV per atom in nine of ten, but about one magnetic run in fifty ended in another state."}, "notes": ["A learned potential took the relaxation's first steps, and DFT finished it. No distortion of lower symmetry was looked for, except any that an order of spins or orbitals brings, so the crystal may be unstable against one.", "The hull is built from a list of measured and predicted phases of these elements, in the same method. Most of those were relaxed by a learned potential and then loosely by DFT, which in a few left the potential's cell as it was.", "In our tests the cohesive energies of 22 transition metals missed by 0.4 eV per atom on average, and a compound carries its elements' errors in proportion.", "A label such as O1 counts that element's sites, in the structure's order.", "The formation energy is relative to hcp Mg, hcp Zn, ω-Zr (lower in r²SCAN than its usual form) and O₂ molecules.", "Our list of phases has no other structure of this formula, so none was compared.", "The gap in r²SCAN is typically 20 to 30% too narrow, by our tests."], "structure": {"cell": {"a": 6.015, "b": 6.316, "c": 8.651}, "sites": [["Mg", "4c", 0.25, 0.25, 0.25], ["Zn", "4e", 0, 0.25, 0.638], ["Zr", "4a", 0, 0, 0], ["O", "8h", 0, 0.0184, 0.2393], ["O", "8i", 0.2327, 0.25, 0.0047]], "relaxed_in": "r²SCAN", "before_relaxation": {"source": "a calculated one from the Alexandria database", "space_group": "Imma", "cell": {"a": 6.104, "b": 6.383, "c": 8.781}, "sites": [["Mg", "4c", 0.25, 0.25, 0.25], ["Zn", "4e", 0, 0.25, 0.6384], ["Zr", "4a", 0, 0, 0], ["O", "8h", 0, 0.019, 0.2388], ["O", "8i", 0.2327, 0.25, 0.0047]]}}, "values": {"formation_energy_eV_per_atom": -2.844, "energy_above_hull_meV_per_atom": 77, "cohesive_energy_eV_per_atom": 5.73, "band_gap_eV": 3.76, "gap_is_direct": true, "least_direct_gap_eV": 3.76, "density_g_per_cm3": 4.95, "volume_Å3_per_atom": 11.74, "magnetic_order": "none", "dimensions_of_bonding": 3, "is_polar": false, "nearest_neighbours_Å": {"Zn–O": 2.0, "Zr–O": 2.07, "Mg–O": 2.1}, "neighbours": {"Mg": "6 O (4 at 2.10 and 2 at 2.13 Å) [MgO₆ octahedron, angles 85 to 95°]", "Zn": "4 O (2 at 2.00 and 2 at 2.03 Å) [ZnO₄ tetrahedron, angles 105 to 116°]", "Zr": "6 O (2 at 2.07 and 4 at 2.11 Å) [ZrO₆ octahedron, angles 83 to 97°]", "O1": "1 Zn at 2.00 Å, 1 Zr at 2.07 Å and 2 Mg at 2.10 Å", "O2": "1 Zn at 2.03 Å, 2 Zr at 2.11 Å and 1 Mg at 2.13 Å"}, "shortest_distances_of_other_pairs_Å": {"Mg–Mg": 3.01, "Mg–Zr": 3.07, "Zr–Zr": 3.16, "Zn–Zr": 3.51, "Zn–Zn": 3.58, "Mg–Zn": 3.63}, "lowest_mixture_of_other_formulas": [{"formula": "ZrO2", "space_group": "P2_1/c", "share_of_atoms": 0.429, "formation_energy_eV_per_atom": -3.742, "structure_is_from": "the Materials Project"}, {"formula": "MgO", "space_group": "Fm-3m", "share_of_atoms": 0.286, "formation_energy_eV_per_atom": -2.973, "structure_is_from": "the Materials Project"}, {"formula": "ZnO", "space_group": "P6_3mc", "share_of_atoms": 0.286, "formation_energy_eV_per_atom": -1.636, "structure_is_from": "the Materials Project"}], "energy_above_that_mixture_meV_per_atom": 77}, "notes_on_the_results": {"notes": ["Through its 6 O, Mg shares edges with 2 Mg and 4 Zr, and corners with 6 Zn. Through its 4 O, Zn shares corners with 6 Mg and 6 Zr. Through its 6 O, Zr shares edges with 4 Mg and 2 Zr, and corners with 6 Zn.", "No moments survive from a start with parallel spins.", "The band gap is direct, at Γ. The valence bands are as high at a point near k = (0.14, 0.05, 0.19), to within 0.01 eV. Here k is in the reciprocal axes of the conventional cell."]}, "run_times": {"relaxation_and_ground_state": ["The learned potential PET-MAD, first guess at the structure, which DFT may not use (14 atoms): 15 s on 4 vCPUs (AMD EPYC).", "r²SCAN single point, 2 runs (14 atoms): 11 s (4×4×4 k-mesh, spin-polarised) and 11 s (6×6×6 k-mesh) on 4 vCPUs (AMD EPYC).", "r²SCAN relaxation (14 atoms, 4×4×4 k-mesh, 5 steps): 12 s on 4 vCPUs (AMD EPYC).", "r²SCAN single point with band energies (14 atoms, 4×4×4 k-mesh, bands at 93 k-points): 7 s on 16 vCPUs (AMD EPYC).", "r²SCAN single point with band energies (14 atoms, 4×4×4 k-mesh, bands at 22 k-points): 9 s on 4 vCPUs (AMD EPYC).", "Together these used 5.7 vCPU-minutes."]}}